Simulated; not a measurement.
{"formula": "PbTi2O5", "space_group": "Pmmn", "property": "relaxed structure and formation energy", "method": {"name": "r²SCAN", "program": "dft", "known_error": "On oxides and halides in our tests, it missed measured formation enthalpies by 0.07 eV per atom and volumes by 1% on average. Its competing phases and elements may have used one too. Put on one zero, their energies agreed within 0.13 meV per atom in nine of ten, but about one magnetic run in fifty ended in another state."}, "notes": ["The values with spin–orbit coupling rest on a further run, with no atom moved. All the others leave it out. In our tests on four compounds of Pb, formation energies lay 0.12 eV per atom below measured enthalpies on average without the coupling, and 0.03 below with it.", "The hull is built from a list of measured and predicted phases of these elements, in the same method. Most of those were relaxed by a learned potential and then loosely by DFT, which in a few left the potential's cell as it was.", "In our tests the cohesive energies of 22 transition metals missed by 0.4 eV per atom on average, and a compound carries its elements' errors in proportion.", "Without spin–orbit coupling, which lowers free atoms of Tl, Pb, Bi and Po, the cohesive energy is too high.", "A label such as O1 counts that element's sites, in the structure's order.", "The formation energy is relative to fcc Pb, ω-Ti (lower in r²SCAN than its usual form) and O₂ molecules.", "Our list of phases has no other structure of this formula, so none was compared.", "The gap in r²SCAN is typically 20 to 30% too narrow, by our tests."], "values": {"formation_energy_eV_per_atom": -2.804, "energy_above_hull_meV_per_atom": 39, "cohesive_energy_eV_per_atom": 6.1, "band_gap_eV": 2.74, "gap_is_direct": false, "least_direct_gap_eV": 2.92, "density_g_per_cm3": 5.78, "volume_Å3_per_atom": 13.75, "magnetic_order": "none", "formation_energy_with_spin_orbit_eV_per_atom": -2.76, "band_gap_with_spin_orbit_eV": 2.72, "least_direct_gap_with_spin_orbit_eV": 2.9, "dimensions_of_bonding": 3, "is_polar": false, "nearest_neighbours_Å": {"Ti–O": 1.7, "Pb–O": 2.57}, "neighbours": {"Pb": "8 O (2 at 2.57, 4 at 2.61 and 2 at 2.76 Å)", "Ti": "5 O (1 at 1.70 and 4 at 1.92 to 2.02 Å) [TiO₅ square pyramid]", "O1": "2 Ti at 1.92 Å (138° apart) and 2 Pb at 2.57 Å", "O2": "3 Ti (2 at 1.98 and 1 at 2.02 Å) and 1 Pb at 2.76 Å", "O3": "1 Ti at 1.70 Å and 2 Pb at 2.61 Å"}, "shortest_distances_of_other_pairs_Å": {"Ti–Ti": 3.08, "Pb–Ti": 3.56, "Pb–Pb": 3.74}, "lowest_mixture_of_other_formulas": [{"formula": "PbTi3O7", "space_group": "P2_1/m", "share_of_atoms": 0.688, "formation_energy_eV_per_atom": -2.979, "structure_is_from": "the Materials Project"}, {"formula": "PbTiO3", "space_group": "P4mm", "share_of_atoms": 0.312, "formation_energy_eV_per_atom": -2.544, "structure_is_from": "the Materials Project"}], "energy_above_that_mixture_meV_per_atom": 39}, "structure": {"origin_choice": 2, "cell": {"a": 3.744, "b": 11.586, "c": 5.071}, "sites": [["Pb", "2a", 0.25, 0.25, 0.1214], ["Ti", "4e", 0.25, 0.5954, 0.3965], ["O", "2b", 0.25, 0.75, 0.5317], ["O", "4e", 0.25, 0.0744, 0.4881], ["O", "4e", 0.25, 0.6158, 0.0637]], "relaxed_in": "r²SCAN", "before_relaxation": {"source": "a calculated one, made by putting other elements into a structure from the Materials Project or the Crystallography Open Database and relaxing it with the learned potential PET-OMat", "space_group": "Pmmn", "origin_choice": 2, "cell": {"a": 3.72, "b": 11.753, "c": 5.394}, "sites": [["Pb", "2a", 0.25, 0.25, 0.1015], ["Ti", "4e", 0.25, 0.5992, 0.4133], ["O", "2b", 0.25, 0.75, 0.5546], ["O", "4e", 0.25, 0.0731, 0.4771], ["O", "4e", 0.25, 0.624, 0.0975]]}}, "notes_on_the_results": {"notes": ["DFT reaches this structure both by itself and after a learned potential has taken the relaxation's first steps. No distortion of lower symmetry was looked for, except any that an order of spins or orbitals brings, so the crystal may be unstable against one.", "Through its 8 O, Pb shares faces with 2 Pb, edges with 4 Ti, and corners with 6 Ti. Through its 5 O, Ti shares edges with 2 Pb and 2 Ti, and corners with 3 Pb and 3 Ti (Ti–O–Ti 138 to 143°).", "The relaxed crystal is itself among the listed phases, one from Alexandria.", "No moments survive from a start with parallel spins.", "The band gap is indirect, from a point near k = (0.35, 0, 0) to Γ. The least direct gap lies at Γ. Here k is in the reciprocal axes of the conventional cell."]}, "run_times": {"relaxation_and_ground_state": ["r²SCAN single point, 3 runs (16 atoms): from 6 s (24 k-points) to 16 s (40 k-points, spin-polarised) on 4 vCPUs (AMD EPYC), summing to 33 s.", "r²SCAN relaxation, 3 runs (16 atoms): from 14 s (24 k-points, 7 steps) to 24 s (40 k-points, 9 steps) on 4 vCPUs (AMD EPYC), summing to 52 s.", "r²SCAN relaxation (16 atoms, 160 k-points, 2 steps): 8 s on 16 vCPUs (AMD EPYC).", "r²SCAN single point with band energies (16 atoms, 40 k-points, bands at 76 k-points): 9 s on 16 vCPUs (AMD EPYC).", "r²SCAN single point with band energies (16 atoms, 40 k-points, bands at 22 k-points): 11 s on 4 vCPUs (AMD EPYC).", "r²SCAN+SOC single point with band energies (16 atoms, 24 k-points, bands at 13 k-points): 11 s on 16 vCPUs (AMD EPYC).", "Together these used 14 vCPU-minutes."]}}